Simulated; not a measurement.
{"material": "amorphous SiO₂/largely crystalline HfO₂ with an oxide layer of 50% Po and 50% Ti", "family": "dipole layers between amorphous silica and largely crystalline hafnia", "design": {"dopant": "Po", "codopant": "Ti", "share": 50}, "added_cations_1e14_per_cm2": {"Po": 3.63, "Ti": 3.63}, "method": "Learned potentials made this structure. NEP89 quenched the two films, and PET-MAD relaxed them, and then, with every mass set to 25 u, melted the middle of the stack at 5000 K, held it at 3200 K for 4.5 ps, cooled it to 1400 K in 9 ps and then to 100 K, and relaxed it. r²SCAN at 500 eV (PAW, Γ point, dipole correction) then relaxed it for up to 12 steps, towards 0.12 eV/Å. Atoms tagged 0 stayed where the potentials put them, and those tagged 2 moved as one body. The undoped stacks' and crystalline oxides' values were calculated beforehand in the DFT code, with the same PAW files. A threshold shift is the vacuum step of a blank, which is the same stack with a layer of HfO₂, less this stack's.", "check_against_measurements": "This method missed its check: for six elements, differences between mean shifts were 0.32 V off, where 0.25 was allowed and predicting no change gives 0.44. That supports a large change's direction, and not its size. The other quantities are unchecked. No measured shift was compared for Po. Measured with Ti alone, in other stacks: about +0.25 V for 1 nm of its oxide (Maeng et al., Applied Physics Letters 96, 082905, 2010).", "limits": "There is no silicon channel, gate metal or fixed charge, and the layer was put at the interface by hand. The potentials have no explicit long-range electrostatics. PET-MAD's energies favour large dipoles more than r²SCAN's do, so it probably exaggerates differences between layers. The slab's free faces can set its gap. The melt's height is fixed by an assumed volume for each oxide, which the added thickness mostly repeats.", "note": "This is one small glass. Its step scatters from glass to glass by 0.6 to 1.2 V, depending on the layer, so only the mean of many is a prediction. A state's shares are as the DFT code divides it among the atoms, and another division would give other shares.", "zero_of_the_shifts": "The blank only adds HfO₂ to HfO₂, which should shift nothing, yet its vacuum step lies 0.26 ± 0.05 V from that of the stack with no layer, for an unknown cause. So the zero of these shifts is unsure by about that much, and those from the blank were mostly more negative than the measured ones.", "threshold_shift_of_all_cells_V": {"mean": -0.823, "standard_error": 0.069, "cells": 125, "mean_from_the_stack_with_no_layer": -0.55}, "r2SCAN": {"vacuum_step_hafnia_less_silica_eV": -1.274, "slab_gap_eV": 3.292, "highest_filled_state_shares": {"Si": 0.0, "O": 0.95, "Hf": 0.05, "Po": 0.0, "Ti": 0.0}, "lowest_empty_state_shares": {"Si": 0.02, "O": 0.45, "Hf": 0.0, "Po": 0.45, "Ti": 0.06}, "threshold_shift_V": -0.747, "largest_force_left_eV_per_angstrom": 0.062, "dopants": {"Po": {"effective_coordination_number": 3.19, "oxygen_bond_angstrom": 2.031, "share_of_its_oxygens_on_Si": 0.36, "share_of_its_oxygens_on_Hf": 0.5}, "Ti": {"effective_coordination_number": 4.64, "oxygen_bond_angstrom": 1.89, "share_of_its_oxygens_on_Si": 0.24, "share_of_its_oxygens_on_Hf": 0.65}}, "Si_O_Si_bridges": 42, "oxygens_on_one_Si": 12, "O_O_bonds": 0}, "structure_from_the_learned_potentials": {"cell_angstrom": [10.5, 10.5, 29.0], "elements": "Si O O Si O O Si O O O O O O O O O O O Si Si O Si O O O O Si Si O O Si O O Si Si O Si O Si Si O O O O Si Si O O O O O O O Si Si O O O Si Si Si O O Si O O O Si O O O Si O Hf Hf O Hf O O O Hf O O Hf O O O O O O Hf Hf Hf O O O O Hf O Hf Hf O O Hf Hf O O Hf O Hf Hf O Hf O Hf O Hf O O O O O Hf O O Hf O O O Hf O O O O O O O O O O O Hf O Hf Po O O Ti Po O O O O O O Ti O Po O Po Ti O O O O O Ti O", "tags": "110110010111001001101111011001000100010100000111100100100011011010001010111222122112212221121211222211121221122221121111221122121121211221221112111111111111111111111111", "positions_angstrom": [[5.585, 9.655, 10.776], [3.33, 6.772, 9.652], [6.627, 9.704, 5.304], [9.579, 5.115, 13.147], [9.141, 5.933, 11.797], [6.718, 4.893, 7.498], [4.509, 2.993, 8.211], [5.881, 2.918, 9.06], [7.6, 8.615, 7.596], [9.546, 5.967, 14.518], [5.346, 7.742, 14.553], [6.605, 8.637, 10.04], [5.556, 5.339, 5.161], [1.045, 4.351, 5.822], [4.284, 9.87, 9.798], [8.348, 3.036, 8.161], [1.243, 9.675, 5.435], [7.364, 4.706, 10.123], [1.975, 6.615, 10.573], [0.204, 8.68, 6.212], [5.086, 8.999, 12.167], [7.277, 3.368, 14.138], [10.5, 0.605, 12.244], [0.906, 7.784, 10.122], [4.457, 6.346, 7.28], [10.292, 7.853, 16.519], [4.967, 9.074, 13.76], [7.862, 9.688, 6.381], [9.864, 2.401, 6.124], [1.554, 5.069, 10.197], [4.021, 10.445, 8.321], [7.293, 3.114, 5.713], [2.915, 6.08, 5.188], [0.646, 3.861, 9.605], [3.371, 5.82, 8.343], [4.822, 3.277, 6.632], [7.117, 3.914, 8.742], [8.453, 3.923, 13.221], [1.555, 5.878, 6.077], [8.722, 5.604, 10.277], [3.652, 4.265, 8.761], [3.831, 10.454, 5.2], [1.917, 5.953, 7.658], [3.85, 1.557, 8.41], [6.113, 4.17, 6.159], [1.038, 1.102, 11.109], [8.49, 6.918, 9.385], [2.258, 6.706, 12.152], [6.301, 0.567, 11.077], [1.891, 1.73, 6.053], [5.171, 9.845, 7.339], [0.593, 2.583, 10.596], [8.015, 0.734, 6.87], [0.844, 2.901, 6.558], [6.715, 0.828, 15.332], [9.223, 9.119, 5.703], [2.683, 10.059, 7.485], [0.941, 3.118, 8.171], [0.277, 9.115, 9.427], [7.933, 8.406, 9.178], [2.395, 0.167, 5.998], [3.376, 9.406, 14.017], [2.243, 9.101, 18.963], [8.362, 2.306, 6.69], [1.007, 10.482, 9.903], [4.749, 7.971, 5.282], [0.517, 7.113, 5.82], [4.431, 6.442, 5.666], [9.16, 9.36, 9.754], [0.293, 8.938, 7.819], [9.764, 4.666, 9.499], [5.069, 9.499, 5.74], [2.5, 1.363, 19.261], [3.455, 3.18, 18.871], [5.619, 7.804, 16.5], [3.615, 9.024, 22.02], [4.732, 7.275, 22.308], [6.097, 0.272, 23.781], [3.303, 4.111, 12.147], [3.613, 5.529, 22.02], [4.73, 0.274, 22.306], [9.572, 3.264, 16.148], [6.903, 4.287, 18.89], [7.396, 9.018, 23.409], [3.615, 2.026, 22.018], [10.493, 7.112, 20.1], [8.865, 5.521, 22.02], [6.141, 2.018, 21.822], [8.54, 0.268, 23.831], [1.265, 5.991, 17.696], [0.679, 2.125, 19.693], [2.147, 9.022, 23.413], [1.028, 5.271, 19.611], [3.291, 3.776, 23.832], [3.417, 5.352, 18.849], [4.942, 3.742, 20.202], [8.54, 3.766, 23.83], [4.729, 3.777, 22.306], [8.544, 7.27, 23.837], [7.392, 2.017, 23.407], [3.689, 10.402, 18.491], [8.168, 9.453, 12.874], [7.392, 0.279, 19.498], [2.144, 2.024, 23.408], [2.314, 5.259, 13.506], [0.848, 3.775, 23.782], [8.866, 9.018, 22.02], [0.49, 9.005, 19.698], [7.65, 1.728, 14.253], [9.984, 7.27, 22.312], [9.98, 3.769, 22.307], [0.895, 9.013, 21.829], [7.395, 5.519, 23.409], [3.748, 3.629, 16.896], [6.297, 9.018, 19.747], [3.296, 7.277, 23.839], [6.475, 2.239, 19.614], [4.947, 7.43, 20.221], [1.482, 4.464, 15.578], [7.224, 7.326, 18.968], [6.143, 9.016, 21.825], [6.103, 7.27, 23.782], [3.064, 5.681, 16.716], [10.086, 3.876, 20.067], [6.098, 3.773, 23.78], [2.144, 5.525, 23.412], [4.838, 10.44, 20.235], [0.891, 2.018, 21.824], [3.48, 2.358, 14.237], [8.084, 4.059, 17.248], [6.142, 5.52, 21.824], [0.547, 4.49, 12.998], [0.892, 5.518, 21.826], [9.295, 9.183, 18.479], [8.072, 2.279, 18.296], [3.29, 0.276, 23.831], [8.864, 2.017, 22.016], [2.963, 0.083, 16.618], [0.853, 7.269, 23.787], [0.849, 0.274, 23.782], [10.274, 0.342, 20.248], [5.462, 5.704, 19.364], [3.936, 5.102, 14.866], [9.98, 0.269, 22.307], [4.141, 2.342, 12.269], [5.781, 3.43, 13.543], [5.265, 6.056, 17.323], [8.684, 0.49, 18.018], [2.146, 9.001, 15.566], [1.779, 6.736, 15.053], [7.589, 7.914, 16.345], [5.376, 9.264, 17.917], [2.095, 3.69, 20.299], [1.337, 3.346, 18.039], [10.406, 1.198, 17.842], [8.664, 7.568, 17.653], [9.141, 5.737, 17.416], [8.353, 0.638, 12.072], [5.877, 10.236, 14.493], [0.912, 2.564, 16.199], [0.132, 6.203, 16.007], [7.033, 4.125, 15.566], [7.77, 0.268, 16.449], [4.966, 1.789, 18.488], [3.452, 7.808, 16.605], [5.694, 1.904, 15.923], [4.636, 3.334, 15.257], [2.536, 1.174, 11.696]]}, "structure_after_r2SCAN": {"cell_angstrom": [10.5, 10.5, 29.0], "elements": "Si O O Si O O Si O O O O O O O O O O O Si Si O Si O O O O Si Si O O Si O O Si Si O Si O Si Si O O O O Si Si O O O O O O O Si Si O O O Si Si Si O O Si O O O Si O O O Si O Hf Hf O Hf O O O Hf O O Hf O O O O O O Hf Hf Hf O O O O Hf O Hf Hf O O Hf Hf O O Hf O Hf Hf O Hf O Hf O Hf O O O O O Hf O O Hf O O O Hf O O O O O O O O O O O Hf O Hf Po O O Ti Po O O O O O O Ti O Po O Po Ti O O O O O Ti O", "tags": "110110010111001001101111011001000100010100000111100100100011011010001010111222122112212221121211222211121221122221121111221122121121211221221112111111111111111111111111", "positions_angstrom": [[5.535, 9.541, 10.771], [3.319, 6.768, 9.658], [6.627, 9.704, 5.304], [9.433, 4.959, 13.088], [9.001, 5.913, 11.829], [6.718, 4.893, 7.498], [4.509, 2.993, 8.211], [5.885, 2.905, 9.055], [7.6, 8.615, 7.596], [9.366, 5.702, 14.511], [5.228, 7.522, 14.452], [6.582, 8.571, 10.012], [5.556, 5.339, 5.161], [1.045, 4.351, 5.822], [4.265, 9.843, 9.783], [8.348, 3.036, 8.161], [1.243, 9.675, 5.435], [7.314, 4.708, 10.123], [1.957, 6.587, 10.562], [0.204, 8.68, 6.212], [4.992, 8.766, 12.074], [7.193, 3.166, 14.022], [10.48, 0.612, 12.281], [0.872, 7.749, 10.129], [4.457, 6.346, 7.28], [10.177, 7.558, 16.536], [4.843, 8.854, 13.664], [7.862, 9.688, 6.381], [9.864, 2.401, 6.124], [1.544, 5.052, 10.158], [4.021, 10.445, 8.321], [7.293, 3.114, 5.713], [2.915, 6.08, 5.188], [0.637, 3.824, 9.619], [3.371, 5.82, 8.343], [4.822, 3.277, 6.632], [7.117, 3.914, 8.742], [8.347, 3.724, 13.071], [1.555, 5.878, 6.077], [8.678, 5.58, 10.292], [3.652, 4.265, 8.761], [3.831, 10.454, 5.2], [1.917, 5.953, 7.658], [3.85, 1.557, 8.41], [6.113, 4.17, 6.159], [1.01, 1.045, 11.116], [8.498, 6.87, 9.352], [2.222, 6.619, 12.146], [6.239, 0.425, 11.202], [1.891, 1.73, 6.053], [5.171, 9.845, 7.339], [0.63, 2.535, 10.59], [8.015, 0.734, 6.87], [0.844, 2.901, 6.558], [6.633, 0.588, 15.188], [9.223, 9.119, 5.703], [2.683, 10.059, 7.485], [0.941, 3.118, 8.171], [0.245, 9.074, 9.425], [7.914, 8.352, 9.162], [2.395, 0.167, 5.998], [3.255, 9.171, 13.92], [1.995, 8.745, 18.757], [8.362, 2.306, 6.69], [0.934, 10.448, 9.9], [4.749, 7.971, 5.282], [0.517, 7.113, 5.82], [4.431, 6.442, 5.666], [9.126, 9.307, 9.763], [0.293, 8.938, 7.819], [9.732, 4.6, 9.59], [5.069, 9.499, 5.74], [2.316, 1.003, 19.115], [3.275, 2.816, 18.719], [5.491, 7.47, 16.396], [3.382, 8.653, 21.85], [4.5, 6.905, 22.139], [5.865, -0.098, 23.612], [3.188, 3.919, 12.052], [3.381, 5.158, 21.851], [4.497, -0.096, 22.137], [9.433, 2.905, 15.997], [6.715, 3.933, 18.716], [7.163, 8.647, 23.24], [3.382, 1.656, 21.849], [10.258, 6.744, 19.925], [8.633, 5.151, 21.851], [5.909, 1.648, 21.653], [8.307, -0.102, 23.662], [1.137, 5.639, 17.572], [0.489, 1.744, 19.519], [1.915, 8.652, 23.244], [0.806, 4.898, 19.474], [3.058, 3.406, 23.663], [3.262, 4.976, 18.702], [4.754, 3.376, 20.045], [8.307, 3.396, 23.661], [4.497, 3.407, 22.137], [8.312, 6.9, 23.668], [7.16, 1.647, 23.238], [3.469, 10.028, 18.341], [8.24, 9.318, 12.897], [7.168, -0.049, 19.376], [1.912, 1.654, 23.239], [2.197, 5.07, 13.388], [0.616, 3.404, 23.613], [8.634, 8.647, 21.85], [0.261, 8.637, 19.533], [7.561, 1.517, 14.115], [9.751, 6.899, 22.142], [9.747, 3.399, 22.138], [0.663, 8.643, 21.66], [7.162, 5.148, 23.24], [3.593, 3.288, 16.743], [6.102, 8.683, 19.598], [3.064, 6.906, 23.67], [6.287, 1.894, 19.459], [4.732, 7.075, 20.05], [1.354, 4.128, 15.414], [6.97, 6.946, 18.795], [5.911, 8.646, 21.656], [5.87, 6.9, 23.613], [2.94, 5.367, 16.606], [9.875, 3.495, 19.875], [5.866, 3.402, 23.611], [1.912, 5.155, 23.243], [4.596, 10.037, 20.068], [0.659, 1.648, 21.655], [3.45, 2.065, 14.093], [7.977, 3.702, 17.145], [5.91, 5.15, 21.655], [0.41, 4.389, 12.85], [0.66, 5.148, 21.657], [8.987, 8.81, 18.419], [7.942, 1.924, 18.193], [3.058, -0.094, 23.662], [8.632, 1.647, 21.847], [2.74, -0.178, 16.467], [0.621, 6.899, 23.618], [0.616, -0.096, 23.613], [10.054, -0.024, 20.077], [5.273, 5.348, 19.225], [3.812, 4.829, 14.749], [9.748, -0.102, 22.138], [4.099, 2.198, 12.134], [5.696, 3.226, 13.429], [5.072, 5.716, 17.168], [8.524, 0.146, 17.895], [2.023, 8.71, 15.431], [1.614, 6.451, 14.969], [7.464, 7.514, 16.212], [5.211, 8.953, 17.757], [1.889, 3.329, 20.138], [1.168, 2.964, 17.861], [10.244, 0.773, 17.669], [8.474, 7.187, 17.576], [9.028, 5.37, 17.371], [8.361, 0.458, 12.018], [5.752, 10.05, 14.329], [0.783, 2.259, 16.005], [0.021, 5.934, 15.95], [6.971, 3.918, 15.449], [7.648, -0.052, 16.282], [4.781, 1.421, 18.345], [3.311, 7.518, 16.479], [5.665, 1.7, 15.817], [4.533, 3.074, 15.142], [2.531, 1.014, 11.639]]}, "run_times": ["melt and quench of 2 cells with the learned potential PET-MAD, 64 runs (168 atoms): 2,137 to 4,847 s each on 4 vCPUs (AMD EPYC, Intel Xeon).", "r²SCAN relaxation, 127 runs (168 atoms): 443 to 2,405 s each on 16 vCPUs (AMD EPYC, Intel Xeon).", "HSE06 single point, 4 runs (168 atoms): 873 to 1,854 s each on 16 vCPUs (AMD EPYC, Intel Xeon)."]}